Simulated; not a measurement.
{"formula": "Cu2SnS3", "space_group": "Cc", "property": "point defect", "of": {"defect": "N on S's site", "site": ["S", "4a", 0.371, 0.0904, 0.1171]}, "method": {"name": "HSE06 supercell at one k-point, with the atoms held where r²SCAN left them after a search in PBEsol, and corrected for its size", "program": "VASP 6.6.1, with our DFT code for the band gap and the permittivities, our DFT code for the step to the valence-band top, and pydefect 0.10.1 for the correction", "known_error": "Any check of this hybrid's levels against measurement, here or in the notes, used r²SCAN's step from the supercell's highest filled level to the valence-band top. None was repeated with the hybrid's own step, which is used here. That step is calculated in our DFT code, and is taken to be the same in VASP."}, "notes": ["The values leave out spin–orbit coupling.", "The remaining notes are on the crystal's structure and ground state.", "r²SCAN puts Cu's and Ag's filled d levels too high, so such a compound's gap is typically 0.6 to 1.1 eV too narrow, and can close."], "caution": "Some of these results are doubtful; see the notes after them.", "structure": {"cell": {"a": 6.642, "b": 11.502, "c": 6.665, "beta": 109.64}, "sites": [["Cu", "4a", 0, 0.0819, 0], ["Cu", "4a", 0.0098, 0.2477, 0.4995], ["Sn", "4a", 0.0211, 0.4072, 0.0168], ["S", "4a", 0.371, 0.0904, 0.1171], ["S", "4a", 0.3756, 0.2606, 0.6352], ["S", "4a", 0.4062, 0.4155, 0.1353]], "relaxed_in": "r²SCAN", "starting_structure": "a measured one from the Crystallography Open Database"}, "values": {"host_band_gap_eV": 0.57, "stable_charges": [0, -1], "further_charges_may_be_stable": true, "transition_levels": [{"charges": "0/-1", "above_valence_band_eV": null, "below_conduction_band_eV": null}]}, "ground_state": {"method": "r²SCAN", "program": "our DFT code", "energy_above_hull_meV_per_atom": 19, "magnetic_order": "none"}, "notes_on_the_results": {"notes": ["Charges from +1 to −1 were calculated, in a supercell of 48 atoms whose images lie 10.2 Å apart. There, at one mean-value k-point, away from Γ, VASP relaxed eight defect structures with PBEsol, and then, with r²SCAN, the best at each charge that the defect held. A relaxation stops, often at its first step in the second functional, once it is predicted to gain under 4 meV more in the first or 8 meV in the second, and that gain is counted. One that runs out of steps may have up to 50 meV left. The size correction (after Kumagai and Oba) uses a static permittivity of 13.9 to 14.7 by axis, from our DFT code's perturbation theory with r²SCAN. That functional gives this crystal next to no gap, so the permittivity is a rough one, from a coarse k-mesh that avoids the points of high symmetry. Of three sites it is on the one that is lowest at a charge of −1, by 0.55 and 0.63 eV in PBEsol. Its other charges were started only there, and on another site its levels may differ.", "VASP then ran HSE06 on two of the defect's structures and on the perfect cell, with the atoms held. Those are the states that were stable in r²SCAN or might become so, and the hybrid hasn't tested any other charge. The valence-band top is the perfect cell's highest level, moved by HSE06's own step from its k-point to the true top, and the gap of 0.6 eV is HSE06's by our DFT code. The step from the perfect cell's highest filled level to the valence-band top is 0.11 eV, by two HSE06 runs in our DFT code on r²SCAN's structures: the perfect supercell at its one k-point, and the crystal's own cell on a k-mesh. Having only one k-point shifts that level, usually downwards through the exact exchange, and counting the step from it cancels that error.", "As the Fermi level rises through the gap, the defect's charge goes from 0 to −1. (0/−1) isn't settled: at a charge of 0, no state was found that holds its hole, but with a calculated band mass of 2.7 free-electron masses that would be bound too tightly for a hydrogen-like model. It isn't known whether the defect can turn positive.", "Counting from the valence-band top, the study from r²SCAN's energies, in the same gap, has (0/−1) not settled.", "At a charge of −1, it has 2 Cu at 2.03 Å and 2 Sn at 2.11 Å, where S had 2 Cu at 2.33 Å and 2 Sn at 2.51 Å.", "In HSE06 some of the charge is in a band at a charge of 0, so that state is left out.", "At a charge of −1, HSE06 leaves a force of 0.8 eV/Å, net of any in the perfect cell, on an atom, so that state might gain up to some tenths of an eV by relaxing.", "These further numbers aren't settled. A state at a charge of 0 isn't counted, since some of the charge is in a band. If it is counted, then by HSE06's own states, at 0 and −1, (0/−1) lies 0.11 eV above the valence-band top. The energy of so spread a hole depends on the cell. At its one k-point, the perfect crystal's highest filled level lies 0.11 eV below the valence-band top, and the hole gains up to 0.14 eV by exchange with itself.", "With so narrow a gap in r²SCAN the bands are far from parabolic, so the band mass is rough, and so is a shallow level's depth. Only the nearest neighbours are listed, so longer bonds may be left out."]}, "run_times": {"this_property": ["Our DFT code, r²SCAN single point, 2 runs (12 atoms): 12 s (36 k-points) and 23 s (180 k-points) on 4 vCPUs (AMD EPYC).", "Our DFT code, HSE06 single point with band energies, 2 runs (12 atoms, 4×4×4 k-mesh): 2.0 min (bands at 4 k-points) and 2.3 min (bands at 5 k-points) on 16 vCPUs (AMD EPYC).", "Our DFT code, HSE06 single point (12 atoms, 4×4×4 k-mesh): 76 s on 16 vCPUs (AMD EPYC).", "Our DFT code, r²SCAN single point with band energies (12 atoms, 84 k-points, bands at 4 k-points): 12 s on 4 vCPUs (AMD EPYC).", "Our DFT code, r²SCAN DFPT permittivity and Born charges with their ground state (12 atoms, 36 k-points): 3.0 min on 16 vCPUs (AMD EPYC).", "Our DFT code, r²SCAN DFPT Γ-point phonons with their ground state (12 atoms, 36 k-points): 22 min on 16 vCPUs (AMD EPYC).", "pydefect, finite-size charge corrections, 8 runs: 2 to 3 s each on 4 vCPUs, summing to 17 s.", "Our DFT code, HSE06 single point of the perfect supercell for the step to the valence-band top (48 atoms, 1 k-point): 13 s on 16 vCPUs (Intel Xeon).", "Our DFT code, HSE06 single point with band edges for the step to the valence-band top (12 atoms, 100 k-points): 23 s on 16 vCPUs (Intel Xeon).", "Its runs, timed or not, include those on the perfect crystal, and the semilocal search for the defect's structures."]}}